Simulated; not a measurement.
{"film": "amorphous In–Ga–Zn oxide (In:Ga:Zn = 3:1:2)", "defect": "an oxygen vacancy", "series": "Oxygen vacancies in amorphous In–Ga–Zn oxide (In:Ga:Zn = 3:1:2), from site to site", "method": "Plane-wave PAW DFT in our DFT code, at the one k-point (¼, ¼, ¼) and at the film's own fixed lattice. r²SCAN found the structures, with the middle of a smooth cutoff at 330 eV in the searches and then at 540 eV. HSE06, DD-PBE0 and HISS are single points at those structures, at 510 eV. DD-PBE0 has 1/ε∞ = 0.26 of exact exchange, by the film's calculated ε∞, and HISS is a double range-separated hybrid. An even number of electrons was relaxed without spin, and then tested for a lower magnetic state in r²SCAN, but in the hybrids only at saddles with a narrow gap. \"HSE06, relaxed\" is no single point, but has each structure converged again in HSE06. At each charge DFT relaxed starting structures about the site, and for a full shell that stayed there a learned potential proposed more. The lowest form at the site was taken, which needn't be the lowest in the cell. Where hops were searched, it then settled, step by step, into any lower minimum that it reaches with its electrons kept, either over less than 0.2 eV or, if that minimum is no hop away, by a way no higher than its lowest hop. Values are for the settled form unless they say otherwise. A vacancy lies at that O site of the perfect film which is left over when all O are matched to those by the least movement, so it can move while trapped electrons stay on some of the same metals. An ionised one often settles at another site, and its main level then includes that move. Annealing, which wasn't done, would let an ionised one find lower sites and the glass close up further about it, and so raise its levels. A formation energy has the Fermi level at the conduction edge, counts O from ½O₂ and H from ½H₂ at rest, and has Kumagai and Oba's correction for a charge's images. A level (q/q′) is the Fermi level at which those charges tie. Levels are counted from the same method's conduction edge in the perfect cell, with its atoms at rest, so a negative one is in the gap and a positive one in the band. That edge is at Γ, from a 2×2×2 mesh. Electrons that spread over more than a quarter of the atoms are the band's, and give no value. Atoms' shares and charges, lengths and harmonic wavenumbers are r²SCAN's. A free energy adds the ideal gas and three modes for each atom that comes or goes, and no other change in the film's vibrations or edges. To see whether the glass itself had relaxed, each full shell's form was undone, with any missing O put back in the best of up to 25 holes. A form one hop away wasn't, and may include such a gain. It's the end of one of the lowest few hops, and others may end lower. In, Ga and Zn count as bonded to O within 2.65, 2.35 and 2.5 Å, and to H within 2.45, 2.2 and 2.25. A bond to O is broken or made if it passes that by 0.15 Å on both sides. Coordinates are in Å from the O, the vacant site, the H or the middle of two H.", "film's_making": "The film is modelled by 7 cubic, periodic and stoichiometric cells of 168 atoms, with no surface and no hydrogen of their own. A learned potential cooled each from a melt, at 10 K/ps from 1,900 to 700 K, at no pressure. 1 more of this film's cells was dropped for beginning to crystallise. r²SCAN relaxed the cells to zero pressure, though a cube keeps a shear stress of about 1 GPa, and aged them: it put a vacancy (neutral, and +2) or a proton at each O, or a hydride beside each metal atom, relaxed, undid that and relaxed again, and kept any form that was over 0.04 eV lower with no O–O or metal–metal bond. A wider search can still find lower ones. A sputtered or ALD film isn't made so, and its structure may differ.", "known_errors": "At 34 sites r²SCAN's search was repeated with twice the effort and another seed. Of their 60 forms, 49 kept their energy within 0.05 eV. Seven came out lower, by up to 0.4 eV (about 30% of r²SCAN's gap), and four higher, by up to 0.75. Forms in five compositions were relaxed again in cells eight times as large, in r²SCAN at the lower cutoff and with no new search. Some bare vacancies then gave their electrons to the band, and fell by 0.4 to 1.5 eV (30% of r²SCAN's gap or more), so the small cell can hold forms that a film wouldn't. They were all three neutral ones whose filled level lay within 0.3 eV of the conduction edge, three of 13 from there to 0.7, and seven of nine at +1 within 0.6, but none of 13 deeper forms. With electrons kept at the defect, 39 levels moved by 0.05 eV (root mean square; 4% of that gap), and 81 formation energies by 0.06, but 20 others, in which more than five atoms move over 0.5 Å, by 0.18 (15%). At the same structures, 16 r²SCAN levels differed in VASP by 0.04 eV, and 40 formation energies by 0.07 (root mean squares; 3 and 5% of the gap). From each method's conduction edge, 29 levels lay on average 0.57 eV higher in r²SCAN than in the RPA with G₀W₀'s edge, and 0.40 higher in HSE06 (19 and 14% of G₀W₀'s gap). DD-PBE0's and HISS's differed from the RPA's by 2 and 5% of it (root mean squares), though their gaps are 17% wider. Where the ionised vacancy barely stays at its site, how far it settles depends on the search. ", "lab_check": "We found no measured thermodynamic level or formation energy of this defect in an amorphous film, so those and their trends with composition are unchecked. In crystalline ZnO, each method makes the vacancy deep, with no stable +1 charge, as is observed. Its filled level's depth there was 32% (1.0 eV) less than its absorption peak's energy in HSE06, which misses our bar of 0.8 eV, and 9 to 11% less in DD-PBE0 and HISS. With no bar set, 53 neutral vacancies' filled levels in amorphous InGaZnO₄ were compared with the mean optical depths of states in two sorts of transistor, which were put down to vacancies only by comparison with DFT. On average HSE06's were 17 and 31% too shallow, DD-PBE0's 36 and 13% too deep, and HISS's within 15%. HSE06's gap of amorphous InGaZnO₄ is 21% under measured ones, and DD-PBE0's and HISS's are 8 to 9% over.", "cell": {"atoms": "In36 Ga12 Zn24 O96", "side_Å": 12.89, "film's_density_g/cm³": 6.19}, "site": "cell 7, site 112 (In3Ga), an O that was chosen at random, apart from its cell's others", "that_O_in_the_perfect_film": {"its_metals_(and_how_many_O_each_has)": "Ga at 1.89 Å (5 O), In at 2.14 Å (6 O), In at 2.21 Å (6 O), In at 2.37 Å (5 O)", "Bader_charge_e": -1.31, "electron's_potential_energy_over_the_mean_at_O_eV": 0.18, "atoms_within_3.5_Å_xyz": "O 0.00 0.00 0.00; Ga -0.19 -1.48 1.15; In -2.11 0.18 -0.26; In 1.90 -0.82 -0.77; In 0.57 2.23 -0.56; O 0.46 -2.51 -0.45; O 2.00 1.15 -1.56; O -0.27 0.06 2.79; O -1.53 2.24 -0.92; Zn -0.31 -1.80 -2.30; O -2.04 -1.72 1.23; O -1.89 -0.72 -2.18; O 2.54 -0.62 1.41; O 1.19 2.32 1.47; O -2.52 1.37 1.48; O 1.45 -1.26 -2.91"}, "cell's_gap_eV": {"r²SCAN": 1.17, "HSE06": 2.23, "DD-PBE0": 3.02, "HISS": 3.18, "HSE06, relaxed": 2.19}, "calculated_static_permittivity_in_the_correction": 13.9, "charges": [{"charge": "+2", "starting_structures": "29, of which 17 went to another place or bonding", "has_settled_at_another_O_site": {"its_metals_(and_how_many_O_each_has)": "Ga at 1.99 Å (5 O), Ga at 2.02 Å (5 O), Zn at 2.12 Å (4 O), In at 2.25 Å (6 O)", "Bader_charge_e": -1.32, "electron's_potential_energy_over_the_mean_at_O_eV": 0.15}, "from_the_chosen_site_Å": 2.59, "film's_change": {"furthest_move": "O by 1.66 Å", "move_over_0.5_Å": "1 O", "bonds_broken": "1 In–O, 1 Ga–O and 1 Zn–O", "bonds_made": "1 In–O and 1 Zn–O"}, "atoms_within_3.5_Å_xyz": "O -0.49 1.57 0.17; Zn -0.77 0.86 -1.88; Ga -0.96 -2.00 -0.51; Ga -0.77 1.14 1.93; In 1.55 1.91 -0.25; O -1.61 -1.66 1.18; O -1.53 -0.97 -1.94; O 1.05 1.24 -2.31; O 0.69 -2.76 -0.29; O 0.15 -0.08 2.88; O -2.59 0.82 1.81; Zn 2.10 -2.46 1.01; O 2.11 1.93 1.88; O -2.41 1.77 -1.79", "formation_energy_eV": {"r²SCAN": 2.0, "HSE06": 2.1, "DD-PBE0": 2.79, "HISS": 3.02, "HSE06, relaxed": 2.21}, "of_which_the_images'_correction_in_r²SCAN_eV": 0.37, "formation_energy_at_the_chosen_site,_before_it_settles_eV": {"r²SCAN": 2.35, "HSE06": 2.36, "DD-PBE0": 3.06, "HISS": 3.24, "HSE06, relaxed": 2.47}}, {"charge": "+1", "starting_structures": "3, of which 3 gave electrons to the conduction band", "no_form": "r²SCAN found none here, and the hybrids weren't tried."}, {"charge": "0", "starting_structures": "39, of which 34 gave electrons to the conduction band", "trapped_electrons": {"of_the_highest_filled_level": "In with 3 O has 15% (and gains 0.55 e), Ga with 4 O has 10% (and gains 0.32 e), In with 5 O has 7% (and gains 0.28 e)", "closest_of_those_metals": "Ga–In at 2.85 Å, against 2.91 in the perfect film"}, "film's_change": {"furthest_move": "In by 0.92 Å", "move_over_0.5_Å": "1 In", "bonds_broken": "1 In–O", "bonds_made": "1 Zn–O"}, "atoms_within_3.5_Å_xyz": "In 0.21 1.43 -0.19; Ga -0.21 -1.37 1.20; In -2.30 -0.05 -0.21; O 0.38 -2.32 -0.43; In 2.05 -1.06 -0.81; O 1.77 0.94 -1.44; O -0.25 0.07 2.67; O -1.66 2.19 -0.92; O 1.15 2.27 1.47; O 2.52 -0.64 1.37; O -1.84 -0.68 -2.20; Zn -0.29 -1.78 -2.36; O -2.06 -1.74 1.32; O -2.58 1.31 1.49", "trapped_electrons'_Kohn–Sham_level_eV": {"r²SCAN": -0.24, "HSE06": -0.71, "DD-PBE0": -1.41, "HISS": -1.13, "HSE06, relaxed": -0.91}, "formation_energy_eV": {"r²SCAN": 4.18, "HSE06": 3.91, "DD-PBE0": 3.96, "HISS": 4.43, "HSE06, relaxed": 3.93}}], "level_(+2/0)_from_the_conduction_edge_eV": {"r²SCAN": 1.09, "HSE06": 0.91, "DD-PBE0": 0.58, "HISS": 0.71, "HSE06, relaxed": 0.86}, "stable_charge_at_the_conduction_edge,_before_any_hop": {"r²SCAN": "+2", "HSE06": "+2", "DD-PBE0": "+2", "HISS": "+2", "HSE06, relaxed": "+2"}, "those_methods_agree_on_it": true, "levels_with_every_charge_at_the_chosen_site_eV": {"(+2/0)": {"r²SCAN": 0.92, "HSE06": 0.77, "DD-PBE0": 0.45, "HISS": 0.6, "HSE06, relaxed": 0.73}}, "repeats": [{"method": "Exact exchange with RPA correlation in our DFT code, on r²SCAN's orbitals, with a screening cutoff of 200 eV and at the same k-point and structures. The program warns of so coarse a mesh, but in one InGaZnO₄ cell a 2×2×2 one moved a level and two barriers by under 0.01 eV (about 1% of a barrier). The gap and the edge are G₀W₀'s, on r²SCAN, with a 2×2×2 mesh and a screening cutoff of 100 eV, and the images' correction is r²SCAN's.", "cell's_gap_eV": 2.51, "level_(+2/0)_from_the_conduction_edge_eV": 0.63}], "notes": ["At charge 0, in r²SCAN, the highest filled level lies over the conduction edge or within 0.3 eV of it, so in a larger cell the band may take its electrons.", "At charge 0, r²SCAN's search found a way under 0.2 eV high on which it gives electrons to the conduction band."], "note_on_the_runs": "A run of rough relaxations has up to four, with the time of all and the steps of the longest.", "run_times": ["rough r²SCAN relaxations of a search, in our DFT code, 25 runs (167 to 168 atoms): 68 to 776 s each on 8 vCPUs (AMD EPYC, Intel Xeon).", "relaxations with a learned potential, and not DFT, 2 runs (167 atoms): 4 to 8 s each on one shared H100.", "r²SCAN relaxation and single point, in our DFT code, 3 runs (167 atoms): 222 to 238 s each on 8 vCPUs (AMD EPYC).", "single points in HSE06, DD-PBE0, HISS, with the search for lower states, in our DFT code, 4 runs (167 to 168 atoms): 40 to 41 s each on one H200.", "HSE06 relaxation and single point, in our DFT code, 4 runs (167 to 168 atoms): 21 to 31 s each on one H200.", "the molecule O₂ in each method, in our DFT code (2 atoms): 46 s on one H200.", "r²SCAN force constants by finite differences, in our DFT code (168 atoms): 181 s on 8 vCPUs (AMD EPYC).", "single point with r²SCAN, then GW, in our DFT code (168 atoms): 40 s on one H200.", "single point with r²SCAN, then the RPA, in our DFT code (167 atoms): 88 s on one H200.", "single point with r²SCAN, then the RPA, in our DFT code (167 atoms): 98 s on one H100.", "r²SCAN relaxation and single point, in our DFT code (168 atoms): 12 s on one H200.", "single points in r²SCAN, HSE06, DD-PBE0, HISS, with the search for lower states, in our DFT code (168 atoms): 132 s on one H200.", "single points in HSE06, with the search for lower states, in our DFT code (168 atoms): 43 s on one H200."]}